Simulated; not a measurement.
{"formula": "CsK2Au3P2", "space_group": "R-3m", "property": "effective masses", "method": {"name": "r²SCAN+rVV10 without spin–orbit coupling or phonons, as the bare bands' conductivity masses, averaged over each edge's carriers at 300 K", "program": "The DFT code and BoltzTraP2 26.3.1", "known_error": "In our tests against HSE06 with spin–orbit coupling, r²SCAN's mean masses were 8% off for the electrons of 12 semiconductors and 13% off for the holes of nine, which were mostly too light."}, "notes": ["A carrier's mass is the harmonic mean over directions.", "The distance to the next band is the least at one k-point, among the states within 0.1 eV of the edge.", "Spin–orbit coupling on its heavy atoms can change the masses markedly.", "Spin–orbit coupling splits a degenerate valence top, and can make the holes' density-of-states mass lighter.", "Coordinates of k are in the reciprocal axes of the conventional cell.", "The remaining notes are on the crystal's structure and ground state.", "The gap in r²SCAN+rVV10 is typically 20 to 30% too narrow, by our tests.", "With spin–orbit coupling a gap in r²SCAN+rVV10 is usually too narrow, so it needn't be nearer the real one than the gap without."], "structure": {"cell": {"a": 6.13, "c": 20.006}, "sites": [["Cs", "3a", 0, 0, 0], ["K", "6c", 0, 0, 0.4127], ["Au", "9d", 0.5, 0, 0.5], ["P", "6c", 0, 0, 0.2481]], "relaxed_in": "r²SCAN+rVV10", "starting_structure": "a calculated one from the Open Quantum Materials Database"}, "values": {"electron_mass_mₑ": 0.29, "electron_masses_by_direction_mₑ": {"in the ab plane": 0.24, "along c": 0.46}, "electron_density_of_states_mass_mₑ": 0.34, "effective_density_of_conduction_states_at_300_K_per_cm3": 5.1e+18, "conduction_bottom_at": "zone-boundary point k = (0, 0, 1.5)", "distance_to_the_next_conduction_band_eV": 0.41, "hole_mass_mₑ": 0.65, "hole_masses_by_direction_mₑ": {"in the ab plane": 0.59, "along c": 0.82}, "hole_density_of_states_mass_mₑ": 2.1, "effective_density_of_valence_states_at_300_K_per_cm3": 7.4e+19, "valence_top_at": "zone-boundary point k = (0, 0, 1.5)", "distance_to_the_next_valence_band_eV": 0.0}, "ground_state": {"method": "r²SCAN+rVV10", "program": "dft", "energy_above_hull_meV_per_atom": 0, "magnetic_order": "none"}, "notes_on_the_results": {"notes": ["Two bands meet at the valence top, to within 5 meV."]}, "run_times": {"this_property": ["r²SCAN+rVV10 single point with band energies (8 atoms, 50 k-points, bands at 32 k-points): 10 s on 4 vCPUs (AMD EPYC).", "r²SCAN+rVV10 single point with band energies, 5 runs (8 atoms, 50 k-points): from 8 s (bands at 252 k-points) to 11 s (bands at 320 k-points) on 16 vCPUs (AMD EPYC), summing to 51 s.", "BoltzTraP2, band interpolation and Boltzmann transport (8 atoms, 5 bands, 696 irreducible k-points): 28 s on 4 vCPUs (Intel Xeon).", "Together these used 16 vCPU-minutes."]}}